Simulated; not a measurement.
{"material": "amorphous SiO₂/largely crystalline HfO₂ with an oxide layer of 75% P and 25% Ti", "family": "dipole layers between amorphous silica and largely crystalline hafnia", "design": {"dopant": "P", "codopant": "Ti", "share": 25}, "added_cations_1e14_per_cm2": {"P": 5.44, "Ti": 1.81}, "method": "Learned potentials made this structure. NEP89 quenched the two films, and PET-MAD relaxed them, and then, with every mass set to 25 u, melted the middle of the stack at 5000 K, held it at 3200 K for 4.5 ps, cooled it to 1400 K in 9 ps and then to 100 K, and relaxed it. r²SCAN at 500 eV (PAW, Γ point, dipole correction) then relaxed it for up to 12 steps, towards 0.12 eV/Å. Atoms tagged 0 stayed where the potentials put them, and those tagged 2 moved as one body. The undoped stacks' and crystalline oxides' values were calculated beforehand in the DFT code, with the same PAW files. A threshold shift is the vacuum step of a blank, which is the same stack with a layer of HfO₂, less this stack's. Each film's order is measured by the strongest Bragg peak of its outermost 12 cations, which is 1 in a perfect crystal. With only that many atoms, even a glass has a sizeable peak by chance. They are mostly atoms that are held during the melt, so either film can be less ordered nearer the layer. A cell counts only if a chain of bonds to oxygen joins the silica to the hafnia. By our own rule, a bond is within 1.25 times the sum of two covalent radii, or 3.1 Å for Ag, Cd, Hg, Tl, Pb, Bi and Po. This test wasn't applied to the blank's cells, or to those of the check against measurements. In trials with P alone, no chain of bonds joined the silica to the hafnia in 3 of 16 cells. The shift of such a cell is that of two separate faces with the oxide between them, and not of a bonded gate stack.", "check_against_measurements": "This method missed its check: for six elements, differences between mean shifts were 0.32 V off, where 0.25 was allowed and predicting no change gives 0.44. That supports a large change's direction, and not its size. The other quantities are unchecked. No measured shift was compared for P. Measured with Ti alone, in other stacks: about +0.25 V for 1 nm of its oxide (Maeng et al., Applied Physics Letters 96, 082905, 2010).", "limits": "There is no silicon channel, gate metal or fixed charge, and the layer was put at the interface by hand. The potentials have no explicit long-range electrostatics. PET-MAD's energies favour large dipoles more than r²SCAN's do, so it probably exaggerates differences between layers. The slab's free faces can set its gap. The melt's height is fixed by an assumed volume for each oxide, which the added thickness mostly repeats.", "zero_of_the_shifts": "The blank only adds HfO₂ to HfO₂, which should shift nothing, yet its vacuum step lies 0.26 ± 0.05 V from that of the stack with no layer, for an unknown cause. So the zero of these shifts is unsure by about that much, and those from the blank were mostly more negative than the measured ones.", "threshold_shift_of_all_cells_V": {"mean": -0.419, "standard_error": 0.09, "cells": 112, "mean_from_the_stack_with_no_layer": -0.178}, "r2SCAN": {"vacuum_step_hafnia_less_silica_eV": -1.613, "slab_gap_eV": 2.7, "highest_filled_state_shares": {"Si": 0.01, "O": 0.93, "Hf": 0.01, "Ti": 0.0, "P": 0.05}, "lowest_empty_state_shares": {"Si": 0.0, "O": 0.23, "Hf": 0.09, "Ti": 0.68, "P": 0.0}, "threshold_shift_V": -0.479, "largest_force_left_eV_per_angstrom": 0.114, "dopants": {"P": {"effective_coordination_number": 3.93, "oxygen_bond_angstrom": 1.532, "share_of_its_oxygens_on_Si": 0.17, "share_of_its_oxygens_on_Hf": 0.7}, "Ti": {"effective_coordination_number": 4.3, "oxygen_bond_angstrom": 1.851, "share_of_its_oxygens_on_Si": 0.0, "share_of_its_oxygens_on_Hf": 0.89}}, "strongest_Bragg_peak_of_the_outermost": {"Hf": 1.0, "Si": 0.46}, "fewest_bonds_to_cut_to_part_the_films": 5, "Si_O_Si_bridges": 44, "oxygens_on_one_Si": 8, "O_O_bonds": 0}, "structure_from_the_learned_potentials": {"cell_angstrom": [10.5, 10.5, 30.0], "elements": "Si O Si Si Si O O O O Si O O Si O O O O O Si O O Si O O Si Si O Si O Si O O O O Si O O Si O Si O O O Si Si O Si Si Si O Si O O O Si O O O O O O O O Si O O O O O Si O O O Hf Hf Hf Hf Hf Hf O Hf O Hf O O O O O Hf Hf O O O O Hf O O O Hf O O O O O Hf O O O O Hf Hf Hf Hf O O O O O O O O Hf O Hf O O O Hf O O O O Hf O O O O Hf O Hf O O Hf O O O Ti P O O P O O O O O O O P O O P O P P Ti O O O O O", "tags": "111101100011101111100011001001100010010001111001001111000110010000110111121221211111212122211222211112121211212212112211112112211122112222221222111111111111111111111111111", "positions_angstrom": [[8.218, 6.395, 12.742], [6.79, 10.355, 12.036], [7.905, 9.193, 11.861], [2.3, 7.359, 9.481], [8.864, 7.868, 6.348], [10.323, 2.273, 11.932], [1.356, 6.402, 10.36], [5.533, 2.681, 6.685], [7.373, 4.471, 6.045], [2.384, 2.802, 8.901], [3.327, 1.52, 14.383], [9.084, 3.884, 10.306], [5.459, 5.906, 11.662], [10.433, 10.126, 8.576], [4.947, 10.007, 10.33], [8.886, 1.289, 9.816], [7.0, 5.587, 11.991], [3.345, 1.704, 9.64], [7.446, 7.605, 9.234], [9.747, 3.645, 5.396], [7.304, 3.575, 8.489], [9.928, 2.061, 5.776], [4.613, 5.487, 13.02], [7.61, 7.909, 12.808], [4.35, 5.27, 8.805], [6.373, 3.944, 7.196], [3.042, 8.549, 10.252], [0.784, 9.171, 7.564], [3.167, 4.187, 8.686], [0.739, 6.125, 11.852], [9.624, 6.361, 11.903], [6.188, 0.344, 5.666], [8.029, 0.079, 7.512], [1.421, 7.861, 8.249], [1.207, 3.07, 11.607], [2.064, 2.247, 7.437], [4.922, 0.519, 8.019], [6.352, 1.391, 11.744], [10.311, 8.581, 6.427], [8.949, 4.845, 6.178], [3.718, 6.763, 8.884], [9.02, 0.686, 17.13], [8.418, 5.675, 14.15], [8.442, 4.623, 9.032], [4.727, 0.883, 9.557], [1.906, 10.106, 6.881], [2.13, 1.106, 6.304], [8.99, 2.409, 11.0], [5.07, 1.144, 6.519], [5.334, 5.141, 7.536], [4.694, 8.434, 10.244], [5.868, 7.949, 9.146], [5.918, 1.756, 10.219], [7.772, 6.024, 9.501], [7.746, 10.481, 5.906], [3.649, 1.097, 5.72], [9.071, 6.394, 5.673], [5.022, 5.092, 10.312], [1.097, 4.574, 12.172], [9.815, 1.931, 7.405], [0.899, 1.515, 5.306], [5.038, 1.821, 12.65], [9.45, 4.824, 7.735], [9.256, 0.728, 8.344], [8.181, 7.773, 7.833], [7.981, 8.925, 5.466], [5.089, 7.478, 11.502], [7.69, 2.297, 11.981], [8.751, 1.072, 5.189], [9.661, 9.713, 14.012], [8.072, 8.622, 10.342], [1.222, 3.052, 9.97], [1.996, 6.583, 21.239], [7.122, 9.144, 24.382], [7.981, 4.371, 15.526], [8.872, 6.56, 23.283], [5.37, 1.308, 23.28], [6.57, 8.391, 19.928], [5.37, 6.558, 23.284], [1.126, 6.23, 15.629], [1.172, 8.029, 14.56], [8.843, 1.887, 21.1], [5.314, 0.869, 18.022], [7.691, 4.226, 19.756], [1.869, 10.439, 24.752], [5.313, 4.013, 20.6], [0.125, 5.152, 22.804], [4.651, 2.319, 16.943], [0.121, 9.147, 24.383], [1.87, 6.558, 23.288], [0.118, 10.401, 22.799], [10.252, 2.402, 19.029], [2.072, 4.015, 20.084], [3.619, 10.396, 22.797], [0.121, 3.895, 24.385], [7.122, 2.422, 22.993], [1.868, 2.745, 24.808], [5.192, 9.834, 19.779], [6.941, 2.672, 20.784], [7.866, 5.123, 17.34], [1.773, 4.05, 16.776], [8.872, 7.996, 24.81], [2.006, 1.604, 21.204], [5.37, 10.437, 24.753], [3.594, 0.045, 20.664], [0.122, 7.677, 22.993], [0.077, 5.566, 17.775], [6.95, 1.62, 19.079], [8.869, 10.438, 24.757], [8.968, 0.794, 19.141], [8.872, 1.309, 23.282], [3.621, 9.145, 24.381], [0.266, 3.082, 20.693], [1.871, 7.998, 24.811], [3.759, 1.61, 19.36], [10.18, 4.956, 20.19], [7.123, 10.395, 22.797], [3.62, 7.671, 22.995], [7.93, 6.757, 19.518], [0.166, 10.279, 19.532], [6.648, 0.302, 16.536], [3.595, 3.052, 20.853], [0.12, 2.429, 22.99], [1.492, 5.994, 19.567], [2.809, 6.732, 18.205], [7.122, 7.671, 22.994], [8.868, 5.187, 24.754], [6.093, 5.537, 19.486], [5.641, 6.834, 20.968], [1.445, 9.211, 17.681], [5.371, 2.745, 24.807], [3.617, 5.144, 22.801], [3.02, 2.621, 15.983], [0.332, 7.763, 19.34], [7.118, 5.145, 22.799], [3.62, 2.422, 22.994], [5.369, 5.186, 24.757], [3.62, 3.893, 24.384], [8.872, 2.746, 24.81], [1.868, 1.31, 23.279], [3.574, 4.157, 14.774], [5.371, 7.996, 24.808], [7.121, 3.893, 24.382], [1.871, 5.188, 24.764], [1.48, 7.124, 12.871], [9.28, 9.829, 12.432], [8.913, 5.408, 18.848], [4.686, 5.151, 14.539], [2.692, 8.959, 15.636], [2.095, 0.848, 16.615], [2.577, 9.925, 16.795], [3.252, 10.483, 12.371], [2.577, 2.455, 12.243], [7.826, 2.333, 15.629], [5.235, 1.537, 21.283], [6.036, 4.558, 14.905], [9.685, 8.183, 14.592], [10.037, 4.224, 15.731], [0.635, 5.021, 16.412], [4.434, 6.407, 15.415], [4.835, 5.033, 18.006], [3.514, 1.321, 12.876], [5.713, 7.427, 18.338], [1.012, 9.091, 19.203], [7.981, 0.868, 16.02], [4.341, 6.592, 17.345], [0.708, 10.03, 14.234], [8.475, 0.101, 14.776], [3.922, 9.91, 17.521], [2.304, 9.194, 20.026], [8.032, 9.625, 19.699]]}, "structure_after_r2SCAN": {"cell_angstrom": [10.5, 10.5, 30.0], "elements": "Si O Si Si Si O O O O Si O O Si O O O O O Si O O Si O O Si Si O Si O Si O O O O Si O O Si O Si O O O Si Si O Si Si Si O Si O O O Si O O O O O O O O Si O O O O O Si O O O Hf Hf Hf Hf Hf Hf O Hf O Hf O O O O O Hf Hf O O O O Hf O O O Hf O O O O O Hf O O O O Hf Hf Hf Hf O O O O O O O O Hf O Hf O O O Hf O O O O Hf O O O O Hf O Hf O O Hf O O O Ti P O O P O O O O O O O P O O P O P P Ti O O O O O", "tags": "111101100011101111100011001001100010010001111001001111000110010000110111121221211111212122211222211112121211212212112211112112211122112222221222111111111111111111111111111", "positions_angstrom": [[8.284, 6.379, 12.734], [6.846, 10.333, 12.044], [7.96, 9.167, 11.89], [2.304, 7.352, 9.477], [8.864, 7.868, 6.348], [10.319, 2.262, 11.933], [1.376, 6.37, 10.344], [5.533, 2.681, 6.685], [7.373, 4.471, 6.045], [2.384, 2.802, 8.901], [3.357, 1.502, 14.382], [9.088, 3.877, 10.304], [5.515, 5.896, 11.666], [10.433, 10.126, 8.576], [4.931, 10.0, 10.348], [8.882, 1.279, 9.82], [7.068, 5.596, 11.964], [3.353, 1.707, 9.643], [7.46, 7.599, 9.24], [9.747, 3.645, 5.396], [7.304, 3.575, 8.489], [9.928, 2.061, 5.776], [4.758, 5.458, 13.073], [7.678, 7.892, 12.856], [4.35, 5.27, 8.805], [6.373, 3.944, 7.196], [3.047, 8.514, 10.288], [0.784, 9.171, 7.564], [3.167, 4.187, 8.686], [0.783, 6.106, 11.841], [9.676, 6.37, 11.881], [6.188, 0.344, 5.666], [8.029, 0.079, 7.512], [1.421, 7.861, 8.249], [1.208, 3.047, 11.608], [2.064, 2.247, 7.437], [4.922, 0.519, 8.019], [6.368, 1.358, 11.731], [10.311, 8.581, 6.427], [8.949, 4.845, 6.178], [3.718, 6.763, 8.884], [9.289, 0.718, 17.159], [8.527, 5.639, 14.128], [8.445, 4.618, 9.03], [4.727, 0.87, 9.557], [1.906, 10.106, 6.881], [2.13, 1.106, 6.304], [8.988, 2.404, 10.996], [5.07, 1.144, 6.519], [5.334, 5.141, 7.536], [4.7, 8.419, 10.268], [5.881, 7.946, 9.174], [5.937, 1.725, 10.207], [7.777, 6.017, 9.496], [7.746, 10.481, 5.906], [3.649, 1.097, 5.72], [9.071, 6.394, 5.673], [5.034, 5.097, 10.319], [1.111, 4.552, 12.177], [9.815, 1.931, 7.405], [0.899, 1.515, 5.306], [5.037, 1.768, 12.621], [9.45, 4.824, 7.735], [9.256, 0.728, 8.344], [8.181, 7.773, 7.833], [7.981, 8.925, 5.466], [5.112, 7.463, 11.526], [7.688, 2.287, 11.976], [8.751, 1.072, 5.189], [9.806, 9.658, 14.007], [8.097, 8.588, 10.371], [1.221, 3.039, 9.972], [2.375, 6.619, 21.318], [7.503, 9.179, 24.468], [8.194, 4.357, 15.548], [9.253, 6.595, 23.369], [5.75, 1.343, 23.366], [6.878, 8.416, 19.909], [5.75, 6.593, 23.37], [1.401, 6.266, 15.658], [1.367, 8.04, 14.536], [9.186, 1.91, 21.154], [5.565, 0.908, 18.06], [8.003, 4.253, 19.824], [2.249, 10.474, 24.837], [5.662, 4.051, 20.715], [0.505, 5.186, 22.889], [4.819, 2.283, 16.933], [0.502, 9.182, 24.468], [2.25, 6.593, 23.373], [0.498, 10.436, 22.884], [10.585, 2.434, 19.075], [2.402, 4.058, 20.192], [3.999, 10.431, 22.882], [0.502, 3.93, 24.47], [7.502, 2.456, 23.078], [2.249, 2.78, 24.894], [5.499, 9.87, 19.778], [7.275, 2.684, 20.844], [8.116, 5.091, 17.377], [1.977, 4.058, 16.807], [9.252, 8.031, 24.895], [2.388, 1.636, 21.289], [5.75, 10.472, 24.839], [3.95, 0.101, 20.747], [0.502, 7.712, 23.078], [0.339, 5.63, 17.802], [7.246, 1.667, 19.127], [9.249, 10.472, 24.843], [9.266, 0.829, 19.171], [9.252, 1.344, 23.368], [4.002, 9.18, 24.467], [0.598, 3.089, 20.742], [2.251, 8.033, 24.897], [4.123, 1.676, 19.447], [10.487, 4.968, 20.234], [7.503, 10.43, 22.883], [4.0, 7.706, 23.081], [8.234, 6.783, 19.487], [0.469, 10.328, 19.583], [6.906, 0.338, 16.603], [3.938, 3.108, 20.944], [0.501, 2.464, 23.075], [1.786, 6.028, 19.681], [3.077, 6.717, 18.271], [7.502, 7.706, 23.079], [9.248, 5.222, 24.84], [6.406, 5.555, 19.555], [6.027, 6.895, 21.032], [1.732, 9.174, 17.783], [5.751, 2.78, 24.892], [3.997, 5.179, 22.887], [3.169, 2.583, 16.008], [0.65, 7.806, 19.504], [7.499, 5.18, 22.884], [4.0, 2.457, 23.079], [5.749, 5.221, 24.842], [4.0, 3.928, 24.47], [9.253, 2.781, 24.896], [2.248, 1.345, 23.364], [3.767, 4.114, 14.824], [5.752, 8.031, 24.893], [7.501, 3.928, 24.468], [2.251, 5.223, 24.849], [1.558, 7.089, 12.855], [9.353, 9.781, 12.449], [9.202, 5.406, 18.86], [4.882, 5.1, 14.584], [2.867, 8.974, 15.67], [2.257, 0.825, 16.695], [2.798, 9.918, 16.848], [3.228, 10.453, 12.386], [2.574, 2.43, 12.252], [8.103, 2.322, 15.619], [5.587, 1.561, 21.368], [6.232, 4.495, 14.938], [9.879, 8.129, 14.598], [10.256, 4.315, 15.746], [0.879, 5.07, 16.439], [4.663, 6.35, 15.476], [5.119, 5.01, 18.113], [3.514, 1.293, 12.872], [5.969, 7.415, 18.378], [1.327, 9.13, 19.311], [8.238, 0.866, 16.056], [4.604, 6.547, 17.411], [0.849, 10.017, 14.205], [8.663, 0.033, 14.836], [4.166, 9.956, 17.532], [2.622, 9.281, 20.118], [8.338, 9.663, 19.717]]}, "notes_on_the_results": {"note": "This is one small cell. Its step scatters from cell to cell by 0.6 to 1.2 V, depending on the layer, so only the mean of many is a prediction. A state's shares are as the DFT code divides it among the atoms, and another division would give other shares. In 32 of the 112 cells in the mean, cutting 3 bonds or fewer would part the two films. The other 80 have a mean shift of −0.44 ± 0.11 V."}, "run_times": ["melt and quench of 2 cells with the learned potential PET-MAD, 64 runs (171 atoms): 2,286 to 6,537 s each on 4 vCPUs (AMD EPYC, Intel Xeon).", "r²SCAN relaxation, 127 runs (171 atoms): 95 to 1,172 s each on 16 vCPUs (AMD EPYC, Intel Xeon).", "HSE06 single point, 3 runs (171 atoms): 509 to 821 s each on 16 vCPUs (AMD EPYC, Intel Xeon)."]}